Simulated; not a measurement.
{"defect": "interstitial H", "place": "2.0 Å into the amorphous SiO₂ from interface 1, amorphous Y₂O₃ under amorphous SiO₂", "stack": "amorphous Y₂O₃ on amorphous SiO₂", "series": ["interstitial H in a stack of amorphous Y₂O₃ on amorphous SiO₂, by its depth at interface 1, amorphous Y₂O₃ under amorphous SiO₂"], "model": "The clean cell has 205 atoms and is 11.0 × 11.0 Å in the plane. It repeats 12 Å of amorphous Y₂O₃ and 13 Å of amorphous SiO₂, with no vacuum. The periodic stack has 12 Å of amorphous Y₂O₃ and 13 Å of amorphous SiO₂, with two abrupt interfaces and no hydrogen. Both glasses were melted and quenched together, with walls to keep their cations from mixing, on the learned potential NEP89, and then annealed on the learned potential PET-MAD, while a restraint kept the layers from polarising along the normal. This one was chosen from 8 that r²SCAN relaxed, by their energies, gaps, built-in fields and odd coordinations. r²SCAN aged it by keeping whichever of 770 local disturbances lowered it, and relaxed its atoms and its period at a fixed area. The disorder of so small a cell leaves a built-in field of about 0.5 V/nm in the amorphous Y₂O₃, in r²SCAN. It is one model of many possible local structures.", "method": "Plane-wave PAW DFT in our DFT code, with waves that fade out about a cutoff of 510 eV and end at 561, the one k-point (¼, ¼, ¼) and 0.01 eV of Gaussian smearing. The meta-GGA r²SCAN and the screened hybrid HSE06 each relaxed all the atoms, at a fixed lattice. The learned potential PET-MAD, which knows no charge, relaxed 70 starts near this site and proposed 20 forms. Rough neutral single points, and then the relaxed states' orbitals, suggested which charges could be stable with the Fermi level between about -1.4 and 6.1 eV on HSE06's scale below. No charge past ±4 was tried, nor past ±2 in a cell that differs from the clean one only by an O atom or an added H. r²SCAN relaxed the likeliest forms, and some that were built by rule, with the charge +1, 0 or −1. In each charge that it held, it also relaxed any new form among the lowest two that another learned potential found from those forms and 32 or more distortions. That search had two rounds, whose starts and forms are counted together, repeats included. The second had more and other distortions, and handed up to twice as many forms to r²SCAN. HSE06 relaxed the lowest of them and further starts, with the charge +1, 0 or −1. Each charge's lowest state was then solved again, in every functional, with a free spin and a search for lower electronic states. A charge counts only if it stays at the defect. Its periodic images are removed by this study's own solution of Komsa and Pasquarello's model, with a Gaussian charge and a fitted dipole between layers of calculated permittivity, lined up at the far atoms. As a check, HSE06 relaxed each state again in a cell of twice the area, without that search. A layer's band edges are calculated apart, in the same functional on a k-mesh, and lined up by the potential at its inner atoms. They are the bulk material's, and lack a thin layer's confinement, though a monolayer's are those of the lone sheet. A crystal's have r²SCAN's shift from spin–orbit coupling, which nothing else has, and a glass's lie in the tails of its bands. No energy has vibrations or temperature.", "known_errors": "Against 10 measured levels of dangling bonds at Si and SiC under SiO₂, HSE06 was 0.58 eV off on average (28% of the gap). That failed our check, as it did no better between like cases than predicting no change. On Si its +1/0 levels were on average 0.31 eV too low (28%), and its 0/−1 levels 0.13 eV too high (12%). On SiC those of a C adatom over a second-layer C, which may not be the measured centre, were 2.01 eV too high (62%). Against 46 measured levels of main-group defects in bulk crystals, placed in the middle of such stacks' channels, HSE06 gave a value for 43, and was 0.13 eV off on average (7% of the gap). That missed our marks, but beat predicting no change between like cases. Against 24 measured levels of transition metals placed likewise, HSE06 was 0.18 eV off on average (13% of the gap). That passed our check. Against 9 measured levels in insulators, which are less surely assigned, HSE06 gave a value for 7, and was 0.54 eV off on average (8% of the insulator's calculated gap), mostly too low. That missed our marks, but beat predicting no change between like cases. Against 36 measured valence offsets at insulators, HSE06 was 0.73 eV off on average (36% of their size), mostly too low. That missed our marks, but beat predicting no change between like cases. HSE06's isotropic hyperfine couplings were a median of 22% from 9 measured ones. That missed our marks, but beat predicting no change between like cases. A 4×4 k-mesh moved r²SCAN's formation energies of seven defects by up to 0.03 eV (about 1%) in a stack on Si that is 12 Å wide, and a Si vacancy's by 0.18 eV (about 5%) in one of 11 Å. The search for forms had one round unless the method says two, and it can miss a lower one, above all in a glass. After one round, a harder search put some charge over 0.1 eV lower in r²SCAN in 18 of 70 random defects, by 0.55 eV on average (19% of those formation energies) and up to 1.3. After two, a third round did so in 8 of 50 others, by 0.47 eV on average (23% of those formation energies) and up to 1.0. A state with fewer than two unpaired electrons had our DFT code's light search for lower electronic states, and its standard one lowered none of 180 such states. In 139 defects, VASP's r²SCAN levels on the same structures differed by 0.02 eV on average (0.8% of the first layer's HSE06 gap).", "notes": ["In HSE06 these atoms have left their sites in the clean stack, by up to 2.1 Å: in charge 0, O72; in charge −1, O72 and O196. The energies and levels of such a charge include that rearrangement.", "In HSE06's charge −1 the stack has rebonded well beyond the defect, and an atom over 5 Å away has moved by over 1 Å. Its energy and levels include that rearrangement.", "In HSE06's charge 0 the H is no atom or hydride, but still a proton on an anion, and each electron beyond charge +1 lies on the stack's own atoms beside it.", "A cell of twice the area moves HSE06's energy of charge −1 by +0.19 eV, so the values aren't converged to better than that.", "The defect may have further levels in its own layer's wider gap, since a charge whose orbital lies in the bands of amorphous Y₂O₃ can't be kept on it here."], "conventions": "Edges, levels and orbitals count from each functional's own valence edge of amorphous Y₂O₃, where that layer comes nearest to the defect. A formation energy has the Fermi level there, and exchanges atoms with H₂ molecules. Atoms keep their numbers in the clean stack. The near atoms' places count from the defect's centre, with z across the layers. Each is at its periodic image nearest that, so a bond may cross the cell's edge. An IAO charge is an atom's charge in our DFT code's intrinsic atomic orbitals. A distortion includes any shift of whole layers against each other, which so small a cell can exaggerate.", "band_edges_eV": {"HSE06": {"amorphous Y₂O₃": {"valence": 0.0, "conduction": 5.15}, "amorphous SiO₂": {"valence": -1.42, "conduction": 6.05}}, "HISS": {"amorphous Y₂O₃": {"valence": 0.0, "conduction": 5.89}, "amorphous SiO₂": {"valence": -1.65, "conduction": 6.89}}, "TASK": {"amorphous Y₂O₃": {"valence": 0.0, "conduction": 5.53}, "amorphous SiO₂": {"valence": -1.5, "conduction": 7.0}}, "r²SCAN": {"amorphous Y₂O₃": {"valence": 0.0, "conduction": 4.19}, "amorphous SiO₂": {"valence": -1.25, "conduction": 5.11}}}, "lowest held charges as the Fermi level rises through the gap of amorphous Y₂O₃": {"HSE06": ["+1", "−1"], "HISS": ["+1", "−1"], "TASK": ["+1", "−1"], "r²SCAN": ["+1", "−1"]}, "charge_transition_levels": [{"charges": "+1/0", "eV": {"HSE06": 4.86, "HISS": 5.5, "TASK": 4.22, "r²SCAN": 4.11}, "against amorphous Y₂O₃": {"in the gap": ["HSE06", "HISS", "TASK", "r²SCAN"]}, "in_HSE06": {"both_charges_can_be_the_lowest": false, "mass_weighted_distortion_angstrom_root_u": 11.5, "note": "The two charges differ in their bonds, so the distortion and any relaxation energy include that rebonding, which may have a barrier.", "note_on_the_distortion": "Its largest move is O72's, about 7 Å from the defect, and may be a rearrangement of the stack's own. The atoms within 5 Å of the defect give 6.4 Å√u.", "from the edges of amorphous Y₂O₃, eV": {"over_valence": 4.86, "under_conduction": 0.29}, "from the edges of amorphous SiO₂, eV": {"over_valence": 6.28, "under_conduction": 1.19}, "at the fixed atoms of charge 0": {"vertical_level_eV": 2.68, "relaxation_energy_eV": 2.18}, "eV in a cell of twice the area": 4.93}}, {"charges": "+1/−1", "eV": {"HSE06": 3.16, "HISS": 3.7, "TASK": 2.41, "r²SCAN": 2.37}, "against amorphous Y₂O₃": {"in the gap": ["HSE06", "HISS", "TASK", "r²SCAN"]}, "in_HSE06": {"both_charges_can_be_the_lowest": true, "mass_weighted_distortion_angstrom_root_u": 18.6, "note": "The two charges differ in their bonds, so the distortion and any relaxation energy include that rebonding, which may have a barrier.", "from the edges of amorphous Y₂O₃, eV": {"over_valence": 3.16, "under_conduction": 1.99}, "from the edges of amorphous SiO₂, eV": {"over_valence": 4.58, "under_conduction": 2.89}, "eV in a cell of twice the area": 3.3}}, {"charges": "0/−1", "eV": {"HSE06": 1.47, "HISS": 1.89, "TASK": 0.6, "r²SCAN": 0.63}, "against amorphous Y₂O₃": {"in the gap": ["HSE06", "HISS", "TASK", "r²SCAN"]}, "in_HSE06": {"both_charges_can_be_the_lowest": false, "mass_weighted_distortion_angstrom_root_u": 13.3, "note": "The two charges differ in their bonds, so the distortion and any relaxation energy include that rebonding, which may have a barrier.", "from the edges of amorphous Y₂O₃, eV": {"over_valence": 1.47, "under_conduction": 3.69}, "from the edges of amorphous SiO₂, eV": {"over_valence": 2.88, "under_conduction": 4.59}, "eV in a cell of twice the area": 1.66}}], "U = E(q+1) + E(q−1) − 2E(q), in eV, by q": {"0": {"HSE06": -3.4, "HISS": -3.61, "TASK": -3.62, "r²SCAN": -3.48}}, "charge_states": [{"charge": "+1", "formation_energy_eV": {"HSE06": -3.06, "HISS": -3.59, "r²SCAN": -2.28}, "in_HSE06": {"net_spin_moment_mu_B": 0, "atoms": [{"atom": "H206", "bonds_angstrom": {"O196": 0.975}, "iao_charge": 0.4}], "new_bonds_angstrom": {"O196–H206": 0.97}, "largest_move_of_a_host_atom_angstrom": {"within 5 Å": 0.44, "beyond": 0.09}, "included_correction_for_periodic_images_eV": 0.1, "near_atoms_angstrom": {"H206": [0.79, 0.17, -0.45], "O196": [0.16, -0.09, -1.15], "Si112": [-0.74, 1.13, -1.83], "O66": [2.37, 0.43, 0.38], "O148": [0.8, 0.27, 2.37], "O173": [-1.71, 1.85, -0.71], "O48": [-1.21, -2.12, 1.46], "Si106": [2.01, 1.15, 1.8], "O92": [-1.2, -2.73, -1.13], "Y37": [0.83, -2.18, -2.23], "Si131": [-0.75, -3.18, 0.34], "O53": [0.24, 2.21, -2.48], "O161": [-2.67, 1.13, 1.71], "O67": [1.48, 2.63, 1.53], "O56": [-1.67, 0.37, -2.92], "Si130": [-3.02, 1.58, 0.22], "Si119": [3.38, -0.04, -0.8]}}, "change of HSE06's formation energy in a cell of twice the area, eV": -0.07, "higher_forms_without_the_electronic_search": {"r²SCAN": [{"eV_higher": 0.46, "net_spin_moment_mu_B": 0, "new_bonds_angstrom": {"O189–H206": 0.97}, "broken_bonds_angstrom": {"Y5–O189": 3.03}}, {"eV_higher": 1.76, "net_spin_moment_mu_B": 0, "new_bonds_angstrom": {"Y18–O189": 2.66, "O45–Si103": 1.7, "O189–H206": 0.96}, "broken_bonds_angstrom": {"Y18–O45": 3.95, "Si103–O189": 3.73}}]}}, {"charge": "0", "formation_energy_eV": {"HSE06": 1.8, "HISS": 1.91, "r²SCAN": 1.83}, "in_HSE06": {"net_spin_moment_mu_B": 1, "atoms": [{"atom": "H206", "bonds_angstrom": {"O196": 0.964}, "iao_charge": 0.41}, {"atom": "Y9", "bonds_angstrom": {"O176": 2.205, "O175": 2.253, "O145": 2.302, "O143": 2.304, "O79": 2.353, "O44": 2.428}, "iao_charge": 1.22, "iao_charge_in_the_clean_stack": 1.23}, {"atom": "O72", "bonds_angstrom": {"Y15": 2.126, "Y25": 2.194, "Y24": 2.203}, "bond_angles_degrees": [103.9, 103.9, 139.4], "iao_charge": -0.78, "iao_charge_in_the_clean_stack": -0.83}, {"atom": "Y37", "bonds_angstrom": {"O144": 2.194, "O155": 2.243, "O180": 2.292, "O92": 2.331, "O196": 2.534, "O202": 2.588}, "iao_charge": 1.21, "iao_charge_in_the_clean_stack": 1.36}, {"atom": "O44", "bonds_angstrom": {"Y15": 2.245, "Y34": 2.332, "Y9": 2.428, "Y3": 2.462}, "bond_angles_degrees": [80.9, 96.4, 110.3, 113.8, 123.5, 128.4], "iao_charge": -0.85, "iao_charge_in_the_clean_stack": -0.82}], "new_bonds_angstrom": {"Y9–O44": 2.43, "Y25–O72": 2.19, "O196–H206": 0.96}, "broken_bonds_angstrom": {"Y9–O72": 3.99, "Y37–O44": 3.78}, "largest_move_of_a_host_atom_angstrom": {"within 5 Å": 0.69, "beyond": 1.58}, "hirshfeld_spins": {"Y37": 0.25, "Y3": 0.24, "Y34": 0.16, "Si112": 0.07}, "hyperfine_couplings_MHz": [{"atom": "Y37", "isotope": "Y-89", "isotropic": -80.4, "principal_values": [-86.5, -78.0, -76.7]}, {"atom": "Y3", "isotope": "Y-89", "isotropic": -67.9, "principal_values": [-79.4, -63.4, -61.1]}, {"atom": "O44", "isotope": "O-17", "isotropic": -27.8, "principal_values": [-38.7, -22.7, -22.0]}, {"atom": "O56", "isotope": "O-17", "isotropic": -23.0, "principal_values": [-31.6, -18.9, -18.7]}], "localised_orbitals": [{"eV": 3.24, "spin": "up", "filling": 1.0, "share_on_the_near_atoms": 0.43, "largest_shares": {"Y37": 0.21, "Y3": 0.2, "Y34": 0.11, "O44": 0.09}}], "included_correction_for_periodic_images_eV": -0.01, "near_atoms_angstrom": {"H206": [0.0, 0.0, 0.0], "O196": [-0.01, -0.1, -0.96], "Si112": [-0.74, 1.1, -1.86], "O148": [0.81, 0.26, 2.34], "O66": [2.5, 0.47, 0.45], "O173": [-1.75, 1.91, -0.77], "O48": [-1.26, -2.09, 1.46], "Si106": [2.04, 1.17, 1.82], "Y37": [0.81, -2.22, -2.08], "O92": [-1.23, -2.77, -1.11], "Si131": [-0.81, -3.19, 0.36], "O53": [0.26, 2.21, -2.45], "O161": [-2.65, 1.17, 1.69], "O67": [1.48, 2.64, 1.56], "Si130": [-3.02, 1.62, 0.2], "O56": [-1.7, 0.42, -2.97], "Si119": [3.38, -0.02, -0.79], "O202": [0.86, -3.39, 0.22], "O180": [2.85, -1.28, -1.6], "Y3": [1.94, 1.26, -3.93], "O144": [-0.56, -2.52, -3.77], "Y34": [-0.86, -0.75, -4.87], "O155": [2.37, -3.4, -3.18], "O44": [1.39, -0.6, -5.45], "O145": [1.28, 2.32, -5.66], "Y15": [2.36, -2.62, -5.33], "O79": [3.78, 0.9, -5.11], "Y9": [2.45, 0.9, -7.04], "O175": [0.58, 0.67, -8.28], "O72": [3.57, -2.94, -7.05], "O176": [3.7, 2.69, -7.28], "O143": [3.25, -0.08, -8.97], "Y25": [2.43, -4.38, -8.25], "Y24": [4.67, -1.77, -8.56]}}, "change of HSE06's formation energy in a cell of twice the area, eV": -0.01, "higher_forms_without_the_electronic_search": {"r²SCAN": [{"eV_higher": 0.56, "net_spin_moment_mu_B": 1, "new_bonds_angstrom": {"Y3–O196": 2.82, "Y37–H206": 2.58}}, {"eV_higher": 0.6, "net_spin_moment_mu_B": 1}]}}, {"charge": "−1", "formation_energy_eV": {"HSE06": 3.27, "HISS": 3.8, "r²SCAN": 2.46}, "in_HSE06": {"net_spin_moment_mu_B": 0, "atoms": [{"atom": "H206", "bonds_angstrom": {"Si112": 1.484}, "iao_charge": -0.2}, {"atom": "Y3", "bonds_angstrom": {"O145": 2.137, "O196": 2.146, "O79": 2.248, "O42": 2.35, "O53": 2.376, "O140": 2.563}, "iao_charge": 1.25, "iao_charge_in_the_clean_stack": 1.29}, {"atom": "O44", "bonds_angstrom": {"Y15": 2.189, "Y9": 2.321, "Y8": 2.395, "Y34": 2.486}, "bond_angles_degrees": [91.7, 100.0, 103.0, 118.5, 119.4, 122.1], "iao_charge": -0.84, "iao_charge_in_the_clean_stack": -0.82}, {"atom": "Y9", "bonds_angstrom": {"O175": 2.21, "O176": 2.23, "O145": 2.305, "O44": 2.321, "O79": 2.337, "O143": 2.345}, "iao_charge": 1.19, "iao_charge_in_the_clean_stack": 1.23}, {"atom": "O72", "bonds_angstrom": {"Y15": 2.169, "Y25": 2.216, "Y24": 2.278, "Y22": 2.644}, "bond_angles_degrees": [96.6, 99.0, 101.2, 115.9, 117.5, 126.6], "iao_charge": -0.8, "iao_charge_in_the_clean_stack": -0.83}, {"atom": "Y22", "bonds_angstrom": {"O87": 2.197, "O178": 2.269, "O198": 2.282, "O88": 2.382, "O95": 2.501, "O72": 2.644}, "iao_charge": 1.31, "iao_charge_in_the_clean_stack": 1.27}, {"atom": "O168", "bonds_angstrom": {"Y10": 2.16, "Y7": 2.261, "Y27": 2.344, "Y32": 2.592}, "bond_angles_degrees": [87.4, 92.5, 96.4, 98.2, 145.3, 154.6], "iao_charge": -0.8, "iao_charge_in_the_clean_stack": -0.8}, {"atom": "Y37", "bonds_angstrom": {"O196": 2.139, "O155": 2.209, "O144": 2.224, "O180": 2.324, "O92": 2.357, "O202": 2.698}, "iao_charge": 1.31, "iao_charge_in_the_clean_stack": 1.36}], "new_bonds_angstrom": {"Y3–O196": 2.15, "Y8–O44": 2.39, "Y9–O44": 2.32, "Y22–O72": 2.64, "Y25–O72": 2.22, "Y34–O196": 2.23, "Si112–H206": 1.48}, "broken_bonds_angstrom": {"Y3–O44": 3.56, "Y9–O72": 4.29, "Y22–O168": 3.17, "Y37–O44": 4.29, "Si112–O196": 2.89}, "largest_move_of_a_host_atom_angstrom": {"within 5 Å": 2.11, "beyond": 2.02}, "included_correction_for_periodic_images_eV": -0.1, "near_atoms_angstrom": {"H206": [-0.07, 0.16, -0.97], "Si112": [-0.76, 1.15, -1.84], "O66": [2.43, 0.44, 0.45], "O148": [0.78, 0.32, 2.41], "O173": [-1.81, 1.98, -0.8], "O48": [-1.23, -2.07, 1.51], "Si106": [2.0, 1.18, 1.8], "O92": [-1.18, -2.58, -1.11], "Si131": [-0.78, -3.1, 0.34], "Y37": [0.86, -2.19, -2.22], "O53": [0.22, 2.28, -2.42], "O161": [-2.66, 1.21, 1.7], "O67": [1.45, 2.67, 1.54], "O56": [-1.69, 0.44, -2.96], "O202": [0.88, -3.35, 0.22], "Si130": [-3.04, 1.66, 0.2], "Si119": [3.39, -0.03, -0.75], "O180": [2.91, -1.34, -1.51], "O196": [0.95, -0.48, -3.5], "O140": [3.47, 1.28, -1.75], "Y3": [1.94, 1.4, -3.81], "O144": [-0.63, -2.65, -3.8], "Y34": [-0.77, -0.83, -4.88], "O155": [2.39, -3.43, -3.23], "O42": [3.33, 3.22, -3.3], "O145": [1.21, 2.23, -5.63], "O79": [3.68, 0.82, -5.11], "Y15": [2.37, -2.64, -5.41], "O44": [1.24, -1.01, -6.33], "O95": [4.53, -2.31, -4.56], "O178": [-4.68, -3.91, -3.37], "Y7": [-3.05, 3.38, -5.75], "Y9": [2.4, 0.86, -7.06], "Y32": [4.62, 3.15, -5.38], "O87": [-4.84, 4.6, -4.6], "O88": [3.51, 5.21, -5.25], "O198": [-3.39, -4.29, -6.19], "Y8": [-0.11, -1.45, -8.26], "O175": [0.61, 0.85, -8.36], "O72": [3.77, -3.2, -6.97], "O176": [3.64, 2.7, -7.29], "Y22": [5.48, -4.47, -5.4], "O168": [-4.7, 4.03, -7.15], "O143": [3.28, -0.1, -9.01], "Y25": [2.42, -4.43, -8.23], "Y24": [4.69, -1.81, -8.53], "Y27": [-3.47, -5.32, -8.27], "Y10": [5.02, 3.43, -8.8]}}, "change of HSE06's formation energy in a cell of twice the area, eV": 0.19, "higher_forms_without_the_electronic_search": {"HSE06": [{"eV_higher": 0.07, "net_spin_moment_mu_B": 0, "new_bonds_angstrom": {"Y3–O196": 2.27, "Y8–O44": 2.8, "Y9–O44": 2.36, "Y16–O173": 2.41, "Y17–O173": 2.79, "Y22–O72": 2.63, "Y25–O72": 2.21, "Y34–O196": 2.47, "Si112–H206": 1.48}, "broken_bonds_angstrom": {"Y3–O44": 3.22, "Y9–O72": 4.27, "Y18–O171": 3.25, "Y22–O168": 3.25, "Y37–O44": 4.11, "Si112–O173": 2.57}}], "r²SCAN": [{"eV_higher": 0.09, "net_spin_moment_mu_B": 0, "new_bonds_angstrom": {"Y3–O196": 2.27, "Y8–O44": 2.77, "Y9–O44": 2.35, "Y16–O173": 2.43, "Y17–O173": 2.75, "Y22–O72": 2.59, "Y25–O72": 2.22, "Y34–O196": 2.48, "Si112–H206": 1.48}, "broken_bonds_angstrom": {"Y3–O44": 3.23, "Y9–O72": 4.27, "Y18–O171": 3.28, "Y22–O168": 3.32, "Y37–O44": 4.14, "Si112–O173": 2.59}}, {"eV_higher": 0.44, "net_spin_moment_mu_B": 0, "new_bonds_angstrom": {"Y3–O196": 2.68, "Y9–O44": 2.67, "Y25–O72": 2.31, "Si131–H206": 1.49}, "broken_bonds_angstrom": {"Y9–O72": 3.13, "Y37–O44": 3.74, "Si131–O202": 3.42}}, {"eV_higher": 0.47, "net_spin_moment_mu_B": 0, "new_bonds_angstrom": {"Y3–O196": 2.67, "Y9–O44": 2.69, "Y25–O72": 2.35, "Si131–H206": 1.46}, "broken_bonds_angstrom": {"Y9–O72": 3.02, "Y37–O44": 3.61, "Si131–O202": 2.71}}, {"eV_higher": 1.06, "net_spin_moment_mu_B": 0, "new_bonds_angstrom": {"Si103–H206": 1.45}, "broken_bonds_angstrom": {"O57–Si103": 2.94}}, {"eV_higher": 1.39, "net_spin_moment_mu_B": 0, "new_bonds_angstrom": {"Y16–O173": 2.54, "Si130–H206": 1.49}}, {"eV_higher": 1.54, "net_spin_moment_mu_B": 0, "new_bonds_angstrom": {"Y16–H206": 2.56, "Y38–H206": 2.22, "Si103–H206": 1.65}}, {"eV_higher": 2.94, "net_spin_moment_mu_B": 0, "new_bonds_angstrom": {"Y8–O44": 2.41, "Y9–O44": 2.32, "Y22–O72": 2.64, "Y25–O72": 2.22, "O196–H206": 0.97}, "broken_bonds_angstrom": {"Y3–O44": 3.52, "Y9–O72": 4.25, "Y22–O168": 3.26, "Y37–O44": 4.31}}]}}], "agreement_of_the_functionals": {"formation_energies_of_one_sign": "3 of 3"}, "run_times": ["r²SCAN relaxation in our DFT code (205 atoms): 38 s on 16 vCPUs (AMD EPYC).", "search of the defect's forms with the learned potential PET-MAD, 2 runs (206 atoms): 293 to 535 s each on 16 vCPUs (AMD EPYC, Intel Xeon).", "r²SCAN single point with a search for lower states in our DFT code (205 atoms): 169 s on 16 vCPUs (AMD EPYC).", "r²SCAN rough single points on the proposed forms in our DFT code, 6 runs (206 atoms): 54 to 152 s each on 16 vCPUs (AMD EPYC 9755, Intel Xeon 6975P-C).", "r²SCAN relaxation in our DFT code, 29 runs (205 to 206 atoms): 11 to 24 s each on one H100.", "relaxations with a learned potential, and not DFT, 6 runs (206 atoms): 10 to 16 s each on one shared H100.", "r²SCAN single point with a search for lower states in our DFT code, 4 runs (206 atoms): 12 to 13 s each on one H100.", "HSE06 relaxation in our DFT code (205 atoms): 310 s on 16 vCPUs (AMD EPYC).", "HSE06 single point with a search for lower states in our DFT code (205 atoms): 32 s on one H200.", "HSE06 relaxation in our DFT code, 8 runs (206 to 411 atoms): 15 to 96 s each on one H100.", "HSE06 single point with a search for lower states in our DFT code, 4 runs (206 atoms): 32 to 33 s each on one H100.", "HISS single point with a search for lower states in our DFT code, 3 runs (206 atoms): 49 s each on one H100.", "HISS single point with a search for lower states in our DFT code (205 atoms): 56 s on one H200.", "TASK single point with a search for lower states in our DFT code, 3 runs (206 atoms): 13 to 15 s each on one H100.", "TASK single point with a search for lower states in our DFT code (205 atoms): 130 s on 16 vCPUs (AMD EPYC)."]}